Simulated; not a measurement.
{"formula": "LiAgPuBr6", "space_group": "P-31c", "property": "Bader charges", "method": {"name": "r²SCAN+U (U = 1 eV on Pu), with Bader's analysis of the density", "program": "our DFT code", "known_error": "In our tests on over 100 crystals, our DFT code's and VASP's mean charges of an element differed by 0.01 e in the median, and by about 0.3 e at most, in perchlorates, where our DFT code's match a calculation with all the electrons."}, "notes": ["A Bader charge is not an oxidation state: in a salt it's usually smaller, and in an alloy it also counts how the atoms share the space.", "Our own script averages the atoms' charges, and gives any maximum of the density on a bond between two like atoms of a non-metal or metalloid to those atoms.", "The values leave out spin–orbit coupling.", "The remaining notes are on the crystal's structure and ground state.", "r²SCAN+U can choose the wrong magnetic order, or give one to a crystal that really has none."], "caution": "The crystal's structure or ground state is in some doubt; see the notes after the results.", "structure": {"cell": {"a": 6.876, "c": 12.944}, "sites": [["Li", "2c", "1/3", "2/3", 0.25], ["Ag", "2b", 0, 0, 0], ["Pu", "2d", "2/3", "1/3", 0.25], ["Br", "12i", 0.0006, 0.3453, 0.1258]], "relaxed_in": "r²SCAN+U (U = 1 eV on Pu)", "starting_structure": "a calculated one from the Alexandria database"}, "values": {"mean_charges_e": {"Li": 0.91, "Ag": 0.6, "Pu": 2.09, "Br": -0.6}, "mean_basin_volumes_Å3": {"Li": 4.0, "Ag": 20.5, "Pu": 19.3, "Br": 36.7}}, "ground_state": {"method": "r²SCAN+U", "program": "our DFT code", "energy_above_hull_meV_per_atom": 16, "magnetic_order": "ferromagnetic", "kind_of_order_is_decided_in_this_method": false}, "notes_on_the_results": {"notes": ["The remaining notes are on the crystal's structure and ground state.", "The ground state's moments on plutonium are the spins alone, without the orbital moments that spin–orbit coupling brings. The real moments on plutonium, and their order, may be quite different, or they may vanish.", "The magnetic order is undecided, since the lowest states are too close to rank with confidence.", "The gap depends on the order: in r²SCAN+U and on the same k-points, another state, with opposed spins and no net moment, has a gap that is 0.05 eV wider."]}, "run_times": {"this_property": ["Our DFT code, r²SCAN+U single point with Bader charges (18 atoms, 108 k-points, spin-polarised): 46 s on 16 vCPUs (Intel Xeon)."]}}